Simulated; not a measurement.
{"formula": "YSc2ZrN4", "space_group": "P2/m", "property": "relaxed structure and formation energy", "method": {"name": "r²SCAN", "program": "dft", "known_error": "On compounds other than oxides and halides in our tests, it missed measured formation enthalpies by 0.06 eV per atom and volumes by 1.6% on average. Its competing phases and elements may have used any of our builds. Put on one zero, their energies agreed within 0.13 meV per atom in nine of ten, but about one magnetic run in fifty ended in another state."}, "notes": ["A learned potential took the relaxation's first steps, and DFT finished it. No distortion of lower symmetry was looked for, except any that an order of spins or orbitals brings, so the crystal may be unstable against one.", "The hull is built from a list of measured and predicted phases of these elements, in the same method. Most of those were relaxed by a learned potential and then loosely by DFT, which in a few left the potential's cell as it was.", "In our tests the cohesive energies of 22 transition metals missed by 0.4 eV per atom on average, and a compound carries its elements' errors in proportion.", "The states at the Fermi level are averaged over about 0.1 eV.", "A label such as Sc1 counts that element's sites, in the structure's order.", "Our list of phases has no other structure of this formula, so none was compared."], "structure": {"cell": {"a": 5.633, "b": 3.265, "c": 5.673, "beta": 109.44}, "sites": [["Y", "1a", 0, 0, 0], ["Sc", "1e", 0.5, 0.5, 0], ["Sc", "1g", 0.5, 0, 0.5], ["Zr", "1f", 0, 0.5, 0.5], ["N", "2m", 0.253, 0, 0.7423], ["N", "2n", 0.2582, 0.5, 0.2634]], "relaxed_in": "r²SCAN", "before_relaxation": {"source": "a calculated one from the Alexandria database", "space_group": "P2/m", "cell": {"a": 5.662, "b": 3.282, "c": 5.699, "beta": 109.38}, "sites": [["Y", "1a", 0, 0, 0], ["Sc", "1e", 0.5, 0.5, 0], ["Sc", "1g", 0.5, 0, 0.5], ["Zr", "1f", 0, 0.5, 0.5], ["N", "2m", 0.2541, 0, 0.7429], ["N", "2n", 0.2593, 0.5, 0.263]]}}, "values": {"formation_energy_eV_per_atom": -2.058, "energy_above_hull_meV_per_atom": 44, "cohesive_energy_eV_per_atom": 6.69, "band_gap_eV": 0.0, "states_at_fermi_level_per_eV_per_atom": 0.15, "unenhanced_sommerfeld_coefficient_mJ_per_K2_per_mol_of_atoms": 0.35, "density_g_per_cm3": 5.5, "volume_Å3_per_atom": 12.3, "magnetic_order": "none", "dimensions_of_bonding": 3, "is_polar": false, "nearest_neighbours_Å": {"Sc–N": 2.26, "Zr–N": 2.28, "Y–N": 2.36}, "neighbours": {"Y": "6 N at 2.36 Å, 6 Sc (4 at 3.26 and 2 at 3.27 Å), 2 Y at 3.27 Å and 4 Zr at 3.27 Å [YN₆ octahedron]", "Sc1": "6 N (4 at 2.32 and 2 at 2.33 Å), 4 Y at 3.26 Å, 6 Sc at 3.27 Å and 2 Zr at 3.27 Å [ScN₆ octahedron]", "Sc2": "6 N at 2.26 Å, 4 Zr at 3.26 Å, 6 Sc at 3.27 Å and 2 Y at 3.27 Å [ScN₆ octahedron]", "Zr": "6 N (2 at 2.28 and 4 at 2.30 Å), 6 Sc (4 at 3.26 and 2 at 3.27 Å), 2 Zr at 3.27 Å and 4 Y at 3.27 Å [ZrN₆ octahedron]", "N1": "3 Sc (1 at 2.26 and 2 at 2.32 Å), 2 Zr at 2.30 Å and 1 Y at 2.36 Å", "N2": "3 Sc (2 at 2.26 and 1 at 2.33 Å), 1 Zr at 2.28 Å and 2 Y at 2.36 Å"}, "lowest_mixture_of_other_formulas": [{"formula": "Sc3ZrN4", "space_group": "Cmmm", "share_of_atoms": 0.4, "formation_energy_eV_per_atom": -2.163, "structure_is_from": "Alexandria"}, {"formula": "Sc2ZrN3", "space_group": "Immm", "share_of_atoms": 0.3, "formation_energy_eV_per_atom": -2.145, "structure_is_from": "Alexandria"}, {"formula": "Y5ZrN6", "space_group": "C2/m", "share_of_atoms": 0.3, "formation_energy_eV_per_atom": -1.976, "structure_is_from": "Alexandria"}], "energy_above_that_mixture_meV_per_atom": 44}, "notes_on_the_results": {"notes": ["Through its 6 N, Y shares edges with 2 Y, 6 Sc and 4 Zr, and corners with 6 Sc. Through its 6 N, Sc1 shares edges with 4 Y, 6 Sc and 2 Zr, and corners with 6 Zr. Through its 6 N, Sc2 shares edges with 2 Y, 6 Sc and 4 Zr, and corners with 6 Y. Through its 6 N, Zr shares edges with 4 Y, 6 Sc and 2 Zr, and corners with 6 Sc.", "The formation energy is relative to hcp Y (ferromagnetic in r²SCAN, unlike the real metal; the moments lower that metal by about 40 meV per Y atom), hcp Sc (ferromagnetic in r²SCAN, unlike the real metal; the moments lower that metal by about 40 meV per Sc atom), ω-Zr (lower in r²SCAN than its usual form) and N₂ molecules.", "No lower state came from starting with parallel spins."]}, "run_times": {"relaxation_and_ground_state": ["The learned potential PET-MAD, first guess at the structure, which DFT may not use (8 atoms): 9 s on 4 vCPUs (AMD EPYC).", "r²SCAN single point, 4 runs (8 atoms): from 8 s (96 k-points, spin-polarised) to 30 s (336 k-points, spin-polarised, light settings) on 4 vCPUs, summing to 72 s.", "r²SCAN single point (8 atoms, 960 k-points): 9 s on 16 vCPUs (AMD EPYC).", "r²SCAN relaxation, 2 runs (8 atoms): 8 s (384 k-points, 5 steps) and 12 s (960 k-points, 4 steps) on 16 vCPUs (AMD EPYC).", "r²SCAN single point with band energies (8 atoms, 420 k-points, bands at 540 k-points): 7 s on 16 vCPUs (AMD EPYC).", "Together these used 15 vCPU-minutes."]}}